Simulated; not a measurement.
{"formula": "Sc6PtSb2", "space_group": "P-62m", "property": "optical response and colour of a metal", "method": {"name": "r²SCAN", "program": "dft", "known_error": "In our tests on 21 metals, its reflectance near 633 nm missed the measured one by 4 percentage points in the median, but by 19 to 28 in copper, TiN and AuAl₂, and in an earlier test by 38 in VN."}, "notes": ["The spectrum is that of independent particles, without local fields or spin–orbit coupling. The free electrons' damping isn't calculated, but taken as 0.1 eV. The transitions between bands are smeared by 0.1 eV, and their lifetimes, which would smooth peaks and dips, are left out.", "A reflectance is a flat surface's at normal incidence, and the colour is that of its mirror reflection in daylight. They and ε are means over polarisations. The film is free-standing and has that mean ε, and the sunlight is AM1.5G. The sphere is far smaller than the wavelength, and a value for a range is a mean over photon energy. The dip is the lowest clear local minimum from 390 to 750 nm, and its place is only rough.", "These are the figures of the magnetic order that is given, and can change much with that order. The plasma energy and colour can be far off if the moments are false.", "The lowest plasmon is taken as the first energy at which ε₁ rises through zero with an ε₂ under 2, or under 5 if that zero is sharp. The strongest peak of energy loss can lie far higher. Over 8 eV ε₁ often grazes zero, so the plasmon can be many eV wide, and another zero could have counted. Its energy hasn't been tested against measurement.", "The remaining notes are on the crystal's structure and ground state.", "r²SCAN can give a metal moments that are too large, or that the real one lacks, and can choose the wrong order."], "values": {"unscreened_plasma_energy_of_free_electrons_eV": 2.18, "least_unscreened_plasma_energy_over_polarisations_eV": 1.49, "polarisation_of_plasmon_and_onset": "along c", "lowest_plasmon_eV": 14.49, "interband_onset_eV": null, "reflectance_percent": {"450 nm": 36, "550 nm": 38, "633 nm": 45, "650 nm": 47}, "permittivity_at_633_nm": {"ε1": -0.03, "ε2": 12}, "dip_in_reflectance": {"wavelength_nm": 500, "reflectance_percent": 35}, "interband_ε2": {"0.5 eV": 40, "0.75 eV": 27, "1 eV": 26, "1.25 eV": 27, "1.5 eV": 23, "2 eV": 12, "3 eV": 11, "5 eV": 8.4}, "plasmonic_quality_−ε1/ε2_at_633_nm": 0.0, "colour_CIELAB": {"L*": 69, "a*": 5, "b*": 3, "C*": 6}, "sunlight_absorbed_by_an_opaque_piece_percent": 51, "daylight_through_a_10_nm_film_percent": 40, "width_of_hyperbolic_range_eV": 0.0, "absorption_of_a_small_sphere_in_water_um2_per_um3": {"400 to 700 nm": 17, "700 to 1350 nm": 6.1}, "mean_interband_ε2_from_800_to_2500_nm": 28}, "structure": {"cell": {"a": 7.725, "c": 3.93}, "sites": [["Sc", "3f", 0.3978, 0, 0], ["Sc", "3g", 0.7573, 0, 0.5], ["Pt", "1a", 0, 0, 0], ["Sb", "2d", "1/3", "2/3", 0.5]], "relaxed_in": "r²SCAN", "starting_structure": "a calculated one from the Open Quantum Materials Database"}, "ground_state": {"method": "r²SCAN", "program": "dft", "energy_above_hull_meV_per_atom": 20, "magnetic_order": "ferromagnetic"}, "notes_on_the_results": {"notes": ["The free electrons' plasma energy is 2.18 eV (1.5 across c and 3.1 along c). The plasmon is given for light polarised along c, where the crystal conducts best. That polarisation's ε₁ first rises through zero at 0.83 eV, but with an ε₂ of 26 that is too damped to count as a plasmon. The lowest zero that is sharp, or has little loss, is the plasmon at 14.49 eV.", "Up to 8 eV, the mean ε₂ of the transitions between bands has local peaks of 42 at 0.6 eV and 12 at 3.2 eV. For light polarised along c, the ε₂ of the transitions between bands is already over 1 at 0.3 eV, the lowest energy that is looked at, so no onset is given. A clear window, in which it stays under 1 just above the plasmon, is looked for only where the plasmon lies under 5 eV.", "At 633 nm, by axis, ε is −0.43 + 14i across c and 0.76 + 9.4i along c. Depending on the polarisation, it reflects 48% across c and 40% along c, a contrast of 8 points.", "The absorption of a small sphere of it in water has no strong, clear peak between 0.5 and 5 eV, but rises to 54 μm² per μm³ by 5 eV. The sphere's plasmon needs ε₁ near −3.5 and a small ε₂.", "From 0.3 eV, the lowest energy that is looked at, to 0.82 eV, ε₁ is negative for one polarisation and positive for another, and that is the widest of several such stretches. But to count as hyperbolic it has to be larger in size than ε₂ in both, and no such range is 0.05 eV wide. Within that stretch it comes nearest at 0.34 eV, where ε is 24 + 32i across c and −43 + 55i along c."]}, "run_times": {"this_property": ["r²SCAN single point with independent-particle optics (9 atoms, 624 k-points, 155 bands, k·p interpolation between the k-points, spin-polarised): 4.2 min on 4 vCPUs (AMD EPYC)."]}}